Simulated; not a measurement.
{"formula": "Tb2RhSi3", "space_group": "P6_3/mmc", "property": "Bader charges", "method": {"name": "r²SCAN, with Bader's analysis of the density", "program": "our DFT code", "known_error": "In our tests on ten compounds of lanthanides with 4f in the core, our DFT code's charge on the lanthanide was 0.03 to 0.08 e higher than VASP's, and no other element's differed by more."}, "notes": ["Sites are numbered by element in the order of the structure's list, and are given only where an element's atoms differ by 0.05 e or more.", "A Bader charge is not an oxidation state: in a salt it's usually smaller, and in an alloy it also counts how the atoms share the space.", "Our own script averages the atoms' charges, and gives any maximum of the density on a bond between two like atoms of a non-metal or metalloid to those atoms.", "Electrons between the atoms, as in an electride, count as an atom's unless the density has a maximum there.", "The remaining notes are on the crystal's structure and ground state.", "Tb is calculated as trivalent, with its 4f electrons held in the core, so their moment and levels are left out. Its PAW file is pslibrary's, regenerated with an added f projector that was set by agreement with VASP."], "values": {"mean_charges_e": {"Tb": 1.61, "Rh": -1.43, "Si": -0.6}, "charges_of_unlike_sites_e": {"Tb1": 1.52, "Tb2": 1.64}, "mean_basin_volumes_Å3": {"Tb": 16.6, "Rh": 22.8, "Si": 19.5}}, "structure": {"cell": {"a": 8.147, "c": 7.971}, "sites": [["Tb", "2b", 0, 0, 0.25], ["Tb", "6h", 0.493, 0.986, 0.25], ["Rh", "4f", "1/3", "2/3", 0.5284], ["Si", "12k", 0.1671, 0.3342, 0.0003]], "relaxed_in": "r²SCAN", "starting_structure": "a calculated one from the Materials Project"}, "ground_state": {"method": "r²SCAN", "program": "our DFT code", "energy_above_hull_meV_per_atom": 0, "magnetic_order_without_4f_moments": "none"}, "run_times": {"this_property": ["Our DFT code, r²SCAN single point with Bader charges (24 atoms, 252 k-points): 26 s on 16 vCPUs (AMD EPYC)."]}}